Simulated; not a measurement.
{"formula": "La3Cu4Zn4", "space_group": "Immm", "property": "electric field gradients and quadrupole couplings", "method": {"name": "r²SCAN", "program": "dft", "known_error": "In our tests on 74 crystals, 83 quadrupole couplings of various elements lay typically 10% from the measured ones, and within 25% four times in five, though small ones can be far off."}, "notes": ["The gradients are for atoms at rest. Vzz is the tensor's principal value of largest size. A coupling is the size of eQVzz/h, for the isotope's tabulated quadrupole moment Q (Stone, IAEA, INDC(NDS)-0833, 2021). A site's number counts its element's sites in the structure's order."], "caution": "Some of these results are doubtful; see the notes after them.", "structure": {"cell": {"a": 4.273, "b": 7.107, "c": 14.139}, "sites": [["La", "2a", 0, 0, 0], ["La", "4j", 0.5, 0, 0.3676], ["Cu", "4h", 0, 0.18, 0.5], ["Cu", "4i", 0, 0, 0.2155], ["Zn", "8l", 0, 0.3161, 0.331]], "relaxed_in": "r²SCAN", "starting_structure": "a calculated one from the Alexandria database"}, "values": {"sites": {"La1": {"Vzz_1e21_V_per_m2": 3.05, "asymmetry": 0.47, "isotope": "139La", "quadrupole_coupling_size_MHz": 15.2, "highest_NQR_line_MHz": 3.18}, "La2": {"Vzz_1e21_V_per_m2": -9.63, "asymmetry": 0.49, "isotope": "139La", "quadrupole_coupling_size_MHz": 48.0, "highest_NQR_line_MHz": 10.0}, "Cu1": {"Vzz_1e21_V_per_m2": 6.75, "asymmetry": 0.59, "Vzz_axis": "along a", "isotope": "63Cu", "quadrupole_coupling_size_MHz": 35.9, "highest_NQR_line_MHz": 19.0}, "Cu2": {"Vzz_1e21_V_per_m2": 6.41, "asymmetry": 0.12, "Vzz_axis": "along c", "isotope": "63Cu", "quadrupole_coupling_size_MHz": 34.1, "highest_NQR_line_MHz": 17.1}, "Zn": {"Vzz_1e21_V_per_m2": -2.92, "asymmetry": 0.59, "isotope": "67Zn", "quadrupole_coupling_size_MHz": 8.61, "highest_NQR_line_MHz": 2.44}}}, "ground_state": {"method": "r²SCAN", "program": "dft", "energy_above_hull_meV_per_atom": 43, "magnetic_order": "none"}, "notes_on_the_results": {"notes": ["By Löwdin's projections, Cu1's d orbitals hold 9.72 electrons, and dxy + dx²−y² − (dxz + dyz)/2 − dz² is +0.02, with z along the axis of Vzz; Cu2's d orbitals hold 9.76 electrons, and dxy + dx²−y² − (dxz + dyz)/2 − dz² is +0.02, with z along the axis of Vzz. These counts move charge from anions to cations, so they compare only between sites with like neighbours, and to about 0.03 electron. A positive imbalance makes Vzz more positive, but uneven p orbitals, which aren't counted, often outweigh it.", "At La1, La2 and Zn, a coarser mesh of k-points may change the gradient by up to a quarter, or by 0.04 × 10²¹ V/m² where it is small.", "The remaining notes are on the crystal's structure and ground state.", "Another structure of this formula, one from Alexandria in space group Immm too but with its atoms arranged differently, lies 13 meV per atom below the crystal."]}, "run_times": {"this_property": ["r²SCAN single point with electric field gradients (11 atoms, 960 k-points): 43 s on 16 vCPUs (Intel Xeon).", "r²SCAN single point with electric field gradients (11 atoms, 432 k-points): 64 s on 4 vCPUs (Intel Xeon).", "r²SCAN single point (11 atoms, 432 k-points): 70 s on 4 vCPUs (Intel Xeon).", "Together these used 20 vCPU-minutes."]}}